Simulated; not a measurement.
{"material": "amorphous Si₆₄N₃₆ at 2.281 g/cm³", "nominal_atomic_percent": {"N": 36.0, "Si": 64.0}, "how_its_cells_were_made": "Learned potentials (NEPs) cooled 6 melts of about 100 atoms (starting temperature 2800 to 3300 K) at 4.9 to 23 K/ps, at the stated density. Of several coolings of each, the amorphous one of lowest energy was annealed by the learned potential PET-MAD. The amorphous ones were 6 from NEP89. VASP, in r²SCAN+rVV10 without spin, then relaxed each glass's atoms at 0 K. Springs hindered gas molecules from forming while it was hot. The density is an input. So fast a quench leaves far more dangling bonds than a real film has, and the composition may really crystallise or unmix.", "cell": "Number 2 of 5. One cell's values scatter about the glass's.", "atoms_in_the_cell": {"N": 36, "Si": 64}, "structure": {"method": "A learned potential's quench, last relaxed in r²SCAN+rVV10 by our DFT code.", "cubic_cell_side_angstrom": 11.877, "positions_angstrom": {"N": [[1.23, 8.23, 7.88], [10.42, 7.73, 7.06], [11.32, 8.29, 3.09], [0.54, 2.3, 2.85], [10.31, 11.21, 10.23], [3.36, 10.09, 8.88], [9.35, 2.01, 10.96], [8.94, 9.83, 8.16], [11.23, 6.78, 0.53], [1.03, 9.67, 10.42], [11.73, 11.24, 3.14], [2.28, 3.04, 6.86], [10.53, 8.33, 10.0], [11.77, 9.93, 5.72], [1.4, 11.09, 7.77], [10.27, 6.12, 4.8], [0.17, 5.38, 2.9], [10.68, 0.25, 7.57], [11.29, 3.72, 0.59], [0.06, 1.59, 9.83], [0.78, 6.3, 10.01], [5.55, 11.5, 9.5], [0.61, 0.9, 5.51], [8.11, 0.56, 8.81], [4.13, 0.07, 11.87], [1.57, 11.18, 0.87], [2.97, 1.03, 9.53], [1.82, 1.95, 0.18], [1.86, 3.69, 9.78], [1.7, 5.16, 0.55], [11.22, 0.84, 0.69], [1.57, 8.46, 1.21], [8.59, 3.61, 1.36], [11.12, 9.75, 0.63], [0.79, 7.32, 5.25], [0.03, 3.73, 5.23]], "Si": [[6.48, 3.52, 4.3], [1.7, 9.66, 8.8], [11.62, 6.78, 3.94], [9.57, 8.25, 8.52], [5.43, 4.17, 0.36], [11.23, 1.86, 8.21], [4.28, 10.14, 0.05], [7.54, 5.85, 6.62], [4.86, 9.89, 9.74], [5.34, 4.65, 6.45], [1.99, 9.71, 0.05], [2.52, 4.18, 8.2], [7.64, 9.98, 6.93], [5.75, 7.78, 9.11], [7.86, 6.61, 8.88], [1.69, 2.01, 10.29], [3.96, 6.39, 9.9], [7.1, 3.67, 1.99], [8.6, 9.42, 4.72], [4.98, 8.65, 1.74], [11.04, 9.86, 4.06], [3.05, 5.67, 1.55], [3.94, 5.95, 5.05], [9.52, 11.38, 8.66], [1.88, 5.14, 10.73], [4.73, 0.55, 6.68], [2.45, 7.69, 4.77], [4.09, 9.16, 5.55], [0.3, 2.27, 1.09], [3.94, 2.7, 6.19], [11.8, 11.22, 1.37], [2.99, 11.7, 8.21], [4.86, 6.46, 0.32], [8.39, 3.67, 6.1], [4.81, 4.47, 8.72], [1.78, 6.68, 8.62], [11.72, 8.28, 1.38], [5.83, 8.38, 6.88], [11.08, 6.76, 10.62], [0.86, 3.89, 3.66], [0.11, 8.31, 6.52], [6.6, 11.82, 8.11], [2.77, 7.87, 2.37], [9.45, 3.49, 8.25], [10.36, 4.51, 5.38], [0.14, 11.45, 6.62], [9.41, 5.14, 10.05], [5.92, 7.23, 4.83], [3.21, 0.57, 3.2], [0.06, 5.28, 1.15], [2.72, 0.59, 0.88], [6.23, 9.36, 3.72], [5.85, 2.88, 10.24], [4.34, 2.47, 3.92], [10.7, 0.9, 10.92], [3.2, 4.39, 3.47], [11.17, 9.77, 10.74], [4.71, 11.16, 4.58], [0.7, 2.47, 6.34], [9.57, 3.52, 0.02], [4.57, 0.83, 10.35], [8.17, 2.11, 9.64], [0.86, 0.74, 3.78], [9.27, 7.24, 5.76]]}}, "density": {"method": "It's an input.", "g_per_cm3": 2.28}, "pressure": {"method": "The static pressure at that density, in r²SCAN+rVV10 by our DFT code.", "known_error": "It was within 1.5 GPa of VASP's in 19 films. It depends on the quench, and isn't a prediction of a deposited film's stress.", "gpa": -5.9}, "thermal_conductivity": {"method": "Calculated by the harmonic theory of Allen and Feldman, in r²SCAN+rVV10 without spin, by our plane-wave PAW DFT code. That relaxed the cell's atoms again at its volume, to 0.003 eV/Å, and found its force constants by perturbation theory, at 500 eV and the k-point (¼, ¼, ¼). They were interpolated to 4×4×4 wavevectors. The long-ranged forces of the Born charges are left out in this cell, where the filled and empty levels at that k-point, which may be a defect's, lie within 0.5 eV, and the levels there are smeared by 0.05 eV. A mode's diffusivity sums its couplings to the others by the heat flux, and we gave that sum's delta function a Gaussian's standard deviation of 1.4 meV, which is four spacings of the lower half of the modes. The modes have Bose–Einstein statistics, and the structure is frozen at every temperature. Anharmonicity, the long free paths of sound waves, any electrons' heat and a film's interfaces are left out.", "known_error": "It failed its check, and can read far too low. For 17 films of silicon nitride, silicon and carbon at room temperature, it gave a median 0.7 of the measured value, and 0.4 to 1.0 for eight in ten. It told them apart no better than one constant does. Hydrogenated silicon came out at a third of the measured value, and a bulk diamond-like carbon at under a tenth. Three carbon films read 0.8 to 1.5 at room temperature, and 0.4 to 0.9 at 100 K.", "cautions": ["Some of these results are doubtful; see the notes after them."], "at_300_k_w_per_m_k": 0.793, "along_x_y_and_z_at_300_k_w_per_m_k": [0.631, 0.835, 0.913], "by_temperature_w_per_m_k": {"100 K": 0.381, "150 K": 0.553, "200 K": 0.667, "250 K": 0.742, "300 K": 0.793, "400 K": 0.855, "500 K": 0.889, "600 K": 0.909}, "notes_on_the_results": {"cautions": ["In this cell, halving or doubling the Gaussian changes the value at 100 K by 10%."]}}, "notes_on_the_results": {"remarks": ["At this density 1 of the 6 melts ended with a large hole, or with no network that runs through the cell in all three directions, and is left out.", "The cells that count have small voids, as 4% of their volume lies over 2.5 Å from any atom."]}, "run_times": ["r²SCAN+rVV10 relaxation, perturbation theory and Allen–Feldman sums in our DFT code (100 atoms): 728 s on 16 vCPUs (AMD EPYC)."]}